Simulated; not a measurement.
{"formula": "Mg10Si3O14(OH)4", "space_group": "Pnnm", "property": "the elastic constants, and the bulk, shear and Young's moduli", "method": {"name": "small strains, starting from the crystal as relaxed in r²SCAN", "program": "VASP 6.6.1", "run_in": "r²SCAN", "as_run": ["VASP strained the relaxed crystal, in r²SCAN."], "in_general": "The cell is strained slightly along each independent direction, its atoms are relaxed, and the elastic constants are read from the stresses, in the ground state's own method and magnetic order. The moduli are Hill's means for a dense polycrystal at 0 K. They say how a perfect crystal gives at first, and nothing of when it yields or breaks. Our DFT code, VASP or ABINIT gives the forces and stresses, and our own scripts fit the constants to them. Outside our DFT code they also relax the atoms, and they correct VASP's stress for its cutoff."}, "notes": ["VASP strained the relaxed crystal, in r²SCAN."], "values": {"bulk_modulus_in_GPa": 155, "shear_modulus_in_GPa": 101, "Young's_modulus_in_GPa": 250}, "structure": {"cell": {"a": 5.089, "b": 13.954, "c": 8.704}, "sites": [["Mg", "4e", 0, 0, 0.3417], ["Mg", "4f", 0, 0.5, 0.3215], ["Mg", "4g", 0.3316, 0.1737, 0], ["Mg", "8h", 0.1578, 0.8235, 0.1759], ["H", "8h", 0.078, 0.1914, 0.3976], ["Si", "2a", 0, 0, 0], ["Si", "4g", 0.0145, 0.3763, 0], ["O", "4g", 0.0073, 0.2584, 0], ["O", "4g", 0.2934, 0.5856, 0], ["O", "4g", 0.305, 0.9209, 0], ["O", "8h", 0.0179, 0.2476, 0.3412], ["O", "8h", 0.1448, 0.0734, 0.1454], ["O", "8h", 0.1684, 0.4136, 0.1568]], "relaxed_in": "r²SCAN", "starting_structure": "a published one from the Crystallography Open Database, whose coordinates are uncertain"}, "notes_on_the_results": {"notes": ["Elastic constants in GPa (atoms relaxed under strains of about 1%, x along a and y in the plane of a and b): C₁₁ = 289, C₁₂ = 70.6, C₁₃ = 97.0, C₂₂ = 317, C₂₃ = 77.5, C₃₃ = 296, C₄₄ = 94.3, C₅₅ = 102, C₆₆ = 94.3.", "A polycrystal, by Hill's mean: bulk modulus 155 GPa, shear modulus 101 GPa, Young's modulus 250 GPa, Poisson's ratio 0.23."]}, "run_times": {"this_calculation": ["The learned potential PET-OMat, finite-difference Hessian to precondition DFT's relaxation, 7 runs (70 atoms): 23 to 70 s each on 4 vCPUs (AMD EPYC), summing to 7.1 min.", "VASP, r²SCAN relaxation in a fixed cell for the elastic constants, 6 runs (70 atoms, 36 k-points): from 16 min to 73 min (both of those: 3 steps) on 32 vCPUs, summing to 3.3 h.", "VASP, r²SCAN relaxation in a fixed cell for the elastic constants (70 atoms, 36 k-points, 2 steps): 22 min on 16 vCPUs (AMD EPYC).", "Together these used 112 vCPU-hours."]}}